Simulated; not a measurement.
{"formula": "ScCuAs2", "space_group": "I4/mmm", "property": "Bader charges", "method": {"name": "r²SCAN, with Bader's analysis of the density", "program": "our DFT code", "known_error": "In our tests on over 100 crystals, our DFT code's and VASP's mean charges of an element differed by 0.01 e in the median, and by about 0.3 e at most, in perchlorates, where our DFT code's match a calculation with all the electrons."}, "notes": ["Sites are numbered by element in the order of the structure's list, and are given only where an element's atoms differ by 0.05 e or more.", "A Bader charge is not an oxidation state: in a salt it's usually smaller, and in an alloy it also counts how the atoms share the space.", "Our own script averages the atoms' charges, and gives any maximum of the density on a bond between two like atoms of a non-metal or metalloid to those atoms.", "Electrons between the atoms, as in an electride, count as an atom's unless the density has a maximum there."], "caution": "The crystal's structure or ground state is in some doubt; see the notes after the results.", "structure": {"cell": {"a": 3.75, "c": 19.288}, "sites": [["Sc", "4e", 0, 0, 0.1175], ["Cu", "4d", 0, 0.5, 0.25], ["As", "4c", 0, 0.5, 0], ["As", "4e", 0, 0, 0.3347]], "relaxed_in": "r²SCAN", "starting_structure": "a calculated one from the Alexandria database"}, "values": {"mean_charges_e": {"Sc": 1.63, "Cu": 0.1, "As": -0.87}, "charges_of_unlike_sites_e": {"As1": -0.59, "As2": -1.15}, "mean_basin_volumes_Å3": {"Sc": 11.1, "Cu": 12.6, "As": 22.1}}, "ground_state": {"method": "r²SCAN", "program": "our DFT code", "energy_above_hull_meV_per_atom": 38, "magnetic_order": "none"}, "notes_on_the_results": {"notes": ["The remaining notes are on the crystal's structure and ground state.", "Another structure of this formula, one built by analogy with a form of LuCuAs₂, in space group P4/nmm, lies 25 meV per atom below the crystal."]}, "run_times": {"this_property": ["Our DFT code, r²SCAN single point with Bader charges (8 atoms, 675 k-points): 37 s on 4 vCPUs (Intel Xeon)."]}}